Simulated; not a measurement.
{"property": "capture of carriers at a defect's level", "host": "β-Ga₂O₃", "formula": "Ga2O3", "space_group": "C2/m", "defect": "Os on a site of Ga", "symbol": "Os_Ga", "level": "(+2/+1)", "lies_on": "site 2 of Ga's 2 kinds (6 O at a mean 2.00 Å in the crystal)", "series": ["Capture at the levels of Os_Ga in β-Ga₂O₃", "Capture at the (+2/+1) level of Os_Ga in β-Ga₂O₃, alone and with a neighbouring defect", "Capture at the (+2/+1) level of defects on a site of Ga in β-Ga₂O₃", "Capture at the (+2/+1) level of Os on a cation's site, in several hosts"], "method": "Every value is calculated by DFT, and not measured, in our plane-wave PAW DFT code. Each is under its method's name: the screened hybrid HSE06; DD-r²SCAN, which is r²SCAN with a share of 1/ε∞ = 0.265 of unscreened exact exchange; the middle-range hybrid HISS; or plain r²SCAN, whose gap is too narrow. The cell has 170 sites, on r²SCAN's lattice, with one mean-value k-point and smooth cutoffs centred on 510 eV (HSE06 and HISS) and 540 eV (DD-r²SCAN and r²SCAN). Each charge's start came from a search of many sites, shapes and spins in r²SCAN and HSE06. HSE06 relaxed those starts. To find two states that a downhill path joins, one charge's structure is then given the other charge and relaxed. Each method relaxed both states at those spins, and followed each along the line through the minima, with closed shells kept unpolarised. Lower electronic states were searched for at both minima's structures, and not at the other points. The points take a looser SCF tolerance than the default, which moved a test's energy by under 0.2 meV. Where the carrier leaves its orbital on the defect, the difference of the two curves is extended as a straight line. Levels have Kumagai and Oba's correction (Phys. Rev. B 89, 195205), and count from that method's own band edges. The ions beyond the cell are added, as a second vibration that a point charge displaces, to the relaxation energies, Huang–Rhys factors, light, barriers and cross-sections. Cross-sections follow Alkauskas, Yan and Van de Walle (Phys. Rev. B 90, 075202), on each method's anharmonic curves. All take HSE06's electron–phonon coupling with the bands within 26 meV of the edge, uncorrected for the cell's charge, and a point charge's Sommerfeld factor at HSE06's harmonic mean mass. That analysis is by our own code. There is no spin–orbit coupling, dispersion term, vibrational entropy or narrowing of the gap by vibrations.", "lab_check": {"result": "This kind missed most of the marks that were set before it was compared with measurements. Only its levels passed. The figures are HSE06's, mostly for Si, Ge and GaN, and no gate oxide or silicon nitride was checked.", "levels": "Passed in HSE06 and DD-r²SCAN, and missed in the other two. 55 of 57 were found, and missed by 0.13 eV on average (10% of the gap), and by up to 0.67. DD-r²SCAN's missed by 0.13, HISS's by 0.18 and r²SCAN's by 0.28. Differences within a host missed by 0.14 eV, which is 90% of their mean size, though those over 0.2 eV had the right sign in 93% of pairs. The only three in oxides (Ga₂O₃ and ZnO) were all about 0.4 eV too shallow (34 to 71% of their depth). HSE06's gaps of GaN and AlN are 8% too narrow, and the other hybrids' 5 to 16% too wide. Oxides' gaps may be further off.", "relaxation_energies": "Missed. 20 were too large by 0.17 eV on average (53% of the measured mean), as an offset and not a factor, and the other hybrids' were larger still. In GaN about 0.07 eV of that comes from how the measured ones are defined. Changes within a host were good to 28%, and those over 0.1 eV had the right sign in 96% of pairs. Ten phonon energies were 37% too low, largely as they leave out the ions beyond the cell.", "light": "Missed. All 16 energies were too low, by 0.45 eV on average (17%; DD-r²SCAN's missed by 12% and HISS's by 11%) and by up to 1.3 in ZnO, though changes over 0.2 eV within a host all had the right sign. Ten widths in GaN were within 11% on average, but their order was unreliable.", "cross_sections": "Missed badly. 30 of 44 got a value. The 16 that release under three times their relaxation energy were off by a median factor of 10, and by up to 10⁵. The other 14 were off by a median factor of about 6,000, and by up to 10¹⁰ or more, nearly all too low, as were all 7 at attractive centres.", "barriers": "Missed. The cross-sections' own had a value for only 11, which missed by 0.02 eV on average, or as much as their size. Of the 16 classical barriers on the curves, 8 were under 0.1 eV, and the rest were 0.12 to 2.3 eV. So a high barrier or a small cross-section here doesn't show that the real capture is slow."}, "known_error": "A random sample, of 69 levels of 25 defects, was repeated in HSE06 in a cell about twice as large, at one k-point. In gaps over 2 eV the levels moved by 0.3% of the gap on average, the relaxation energies by 1.5% of their mean and the barriers by 5% of theirs. In narrower gaps those were 1.3%, 7% and 27%, the last mostly in a few cases. Cross-sections typically moved under twofold, but at worst by over 10⁵ (in Ge). By the later, fuller set of those repeats, about one in nine distances between the minima, and one in seven Huang–Rhys factors, moved by 10% or more. Searching 26 crossings in all coordinates changed their barriers by about 20% of their mean, and lowered 5 by over 0.1 eV. In a small cell, VASP's HSE06 repeated 172 sums of the two relaxation energies to 0.3% of their mean in the wider gaps, and to 0.5% in the narrower. In one more it ended in another electronic state, and was 55% higher. A barrier that rests on an extended curve is rough. Searching 47 defects again, with three times the random moves, found a state that was over 0.1 eV lower at 5 of their 154 stable charges (3%), all in oxides.", "definitions": "Q is the mass-weighted distance along the straight line from the higher charge's minimum (x = 0) to the lower's (x = 1). A charge's relaxation energy is its energy at the other's structure above its own minimum. Its phonon energy is from the cell's curvature along Q about that minimum, and its Huang–Rhys factor counts the phonons in its relaxation. A barrier on the curves is the least classical energy at which the two states meet, with the carrier at its band's edge. Tunnelling or a crossing off the line can make a real activation energy far lower, and a repulsive centre's field adds to it. Marcus's is (released − λ)²/4λ, for the mean relaxation energy λ, where the two are within twofold. A capture is inverted if it releases more than the final charge's relaxation energy. Light's energies are vertical ones, between the level and that band's edge. They're given where they lie in the gap and both charges keep the carrier on the defect, and don't show that it glows. A width is at half height, for a Gaussian. It takes one vibration along the line for all those in the cell, and so is narrower than they would give wherever soft and stiff ones both take part. A cross-section is for direct capture by many phonons alone, into one final structure, and is the coefficient over √(3kT/m), with the density-of-states mass. It leaves out capture through excited or hydrogen-like states, other vibrations, Auger capture and light, so a real one can be far larger. The carrier is taken to be in its band, though many oxides trap holes by themselves. A host's atom between the sites, with an empty site beside it, has sometimes just swung aside by about 1 Å, with its bonds whole. A small v is a vacancy.", "notes_with_values_in_HSE06_unless_they_name_another_method": ["In this host HSE06 traps a hole with no defect, about 0.24 eV from its band's edge. So a defect binds one only by as much as its level is deeper than that."], "band_gap_eV": {"HSE06": 4.21, "DD-r²SCAN": 5.54, "HISS": 5.39, "r²SCAN": 3.02}, "level_above_valence_band_eV": {"HSE06": 1.88, "DD-r²SCAN": 2.51, "HISS": 2.33, "r²SCAN": 1.22}, "distance_between_the_minima_u½Å": {"HSE06": 1.5, "DD-r²SCAN": 1.52, "HISS": 1.53, "r²SCAN": 1.47}, "longest_move_of_an_atom_Å": {"HSE06": 0.1, "DD-r²SCAN": 0.1, "HISS": 0.1, "r²SCAN": 0.1}, "part_of_each_relaxation_energy_from_ions_beyond_the_cell_eV": 0.3, "states": [{"charge": 2, "net_spin_μB": 3, "structure_in_HSE06": "One Os lies on a 6-fold site of Ga, with 6 O at 1.92 to 2.00 Å.", "relaxation_energy_eV": {"HSE06": 0.86, "DD-r²SCAN": 0.91, "HISS": 0.94, "r²SCAN": 0.8}, "phonon_energy_meV": {"HSE06": 46, "DD-r²SCAN": 48, "HISS": 48, "r²SCAN": 44}, "Huang_Rhys_factor": {"HSE06": 16.0, "DD-r²SCAN": 17.0, "HISS": 17.0, "r²SCAN": 15.0}}, {"charge": 1, "net_spin_μB": 2, "structure_in_HSE06": "One Os lies on a 6-fold site of Ga, with 6 O at 1.96 to 2.06 Å.", "relaxation_energy_eV": {"HSE06": 0.88, "DD-r²SCAN": 0.94, "HISS": 0.97, "r²SCAN": 0.82}, "phonon_energy_meV": {"HSE06": 47, "DD-r²SCAN": 48, "HISS": 49, "r²SCAN": 45}, "Huang_Rhys_factor": {"HSE06": 16.0, "DD-r²SCAN": 17.0, "HISS": 17.0, "r²SCAN": 15.0}}], "electron_capture": {"reaction": "Os_Ga(+2) + e⁻ → Os_Ga(+1)", "centre": "attractive", "energy_released_eV": {"HSE06": 2.33, "DD-r²SCAN": 3.03, "HISS": 3.06, "r²SCAN": 1.81}, "barrier_rests_on_an_extended_curve_in": "DD-r²SCAN, HISS and r²SCAN", "Marcus's_barrier_eV": {"HSE06": 0.61, "DD-r²SCAN": 1.19, "HISS": 1.16, "r²SCAN": 0.31}, "emitted_light_eV": {"HSE06": 1.45, "DD-r²SCAN": 2.09, "HISS": 2.09, "r²SCAN": 0.99}, "its_width_at_0_K_eV": {"HSE06": 0.53, "DD-r²SCAN": 0.55, "HISS": 0.56, "r²SCAN": 0.51}, "absorbed_light_that_frees_the_carrier_eV": {"HSE06": 3.19, "DD-r²SCAN": 3.94, "HISS": 4.0, "r²SCAN": 2.6}, "doubts_on_the_cross_section": "With the coupling at Os_Ga(+2) instead, HSE06 gives 8.5e-23 cm². An attractive centre often captures much faster through its hydrogen-like states.", "direct_multiphonon_cross_section_at_300_K_cm²": {"HSE06": 4e-19, "DD-r²SCAN": 3e-23, "HISS": 5.2e-23, "r²SCAN": 8.8e-17}, "its_range_among_the_hybrids_in_decades": 4.1, "in_HSE06": {"coupling_eV_per_u½Å": 0.03, "coupling_taken_at": "Os_Ga(+1)", "Sommerfeld_factor_at_300_K": 15.0, "coefficient_at_300_K_cm³_per_s": 9e-12, "cross_section_cm²": {"150 K": 1.8e-19, "450 K": 1.5e-18}, "its_activation_energy_near_300_K_eV": 0.07}}, "hole_capture": {"reaction": "Os_Ga(+1) + h⁺ → Os_Ga(+2)", "centre": "repulsive", "energy_released_eV": {"HSE06": 1.88, "DD-r²SCAN": 2.51, "HISS": 2.33, "r²SCAN": 1.22}, "barrier_on_the_curves_eV": {"r²SCAN": 0.06}, "Marcus's_barrier_eV": {"HSE06": 0.29, "DD-r²SCAN": 0.68, "HISS": 0.49, "r²SCAN": 0.05}, "emitted_light_eV": {"HSE06": 1.02, "DD-r²SCAN": 1.6, "HISS": 1.39, "r²SCAN": 0.42}, "its_width_at_0_K_eV": {"HSE06": 0.52, "DD-r²SCAN": 0.54, "HISS": 0.54}, "absorbed_light_that_frees_the_carrier_eV": {"HSE06": 2.76, "DD-r²SCAN": 3.45, "HISS": 3.3, "r²SCAN": 2.03}, "doubts_on_the_cross_section": "A point charge overstates the repulsion of so heavy or weakly screened a carrier.", "direct_multiphonon_cross_section_at_300_K_cm²": {"HSE06": 3.8e-24, "DD-r²SCAN": "under 1e-24", "HISS": "under 1e-24", "r²SCAN": 6.6e-22}, "in_HSE06": {"coupling_eV_per_u½Å": 0.0038, "coupling_taken_at": "Os_Ga(+2)", "Sommerfeld_factor_at_300_K": 1.4e-05, "coefficient_at_300_K_cm³_per_s": 2.3e-17, "cross_section_cm²": {"150 K": "under 1e-24", "450 K": 5e-23}, "its_activation_energy_near_300_K_eV": 0.16}}, "agreement_between_methods": {"the_level_lies": {"in the gap's lower half": "HSE06, DD-r²SCAN, HISS and r²SCAN"}, "the_lower_barrier_on_the_curves_is": {"the hole's": "HSE06, DD-r²SCAN, HISS and r²SCAN"}, "the_electron's_capture_is": {"inverted": "HSE06, DD-r²SCAN, HISS and r²SCAN"}, "the_hole's_capture_is": {"inverted": "HSE06, DD-r²SCAN, HISS and r²SCAN"}, "range_of_λ_among_the_hybrids_as_percent_of_its_mean": 9}, "atoms_in_HSE06": {"orbital_that_takes_the_carrier": "By Löwdin's projections at x = 0.5 and one k-point, which can make like atoms differ, it has 75% on Os1 (mostly d), and 0% on the half of the atoms that is furthest from the defect.", "bonds_and_near_distances_that_change_most_Å_from_+2_to_+1": ["Ga2–O5 2.185 → 2.085", "Ga1–O6 2.179 → 2.084", "Ga1–O1 2.058 → 1.967", "O2–Ga2 2.055 → 1.967", "O1–Os1 1.920 → 1.988", "O2–Os1 1.920 → 1.988"], "columns": "atom | place at x = 0, in Å from the defect's middle | move to x = 1, in Å | moments at x = 0 and 1, in μB | Bader charges likewise", "nearest_atoms": ["Os1 | 0.00 0.00 0.00 | 0.00 0.00 0.01 | 2.08 1.50 | 2.48 2.11", "O1 | 0.29 1.47 -1.20 | 0.01 0.08 0.00 | 0.17 0.07 | -1.18 -1.23", "O2 | 0.29 -1.47 -1.20 | 0.01 -0.08 0.00 | 0.17 0.07 | -1.18 -1.23", "O3 | -1.91 0.00 -0.39 | -0.01 0.00 0.00 | 0.13 0.12 | -1.22 -1.25", "O4 | 1.88 0.00 0.57 | 0.01 0.00 0.02 | 0.07 0.07 | -1.24 -1.27", "O5 | -0.17 -1.46 1.35 | 0.01 -0.10 0.00 | 0.07 0.02 | -1.25 -1.27", "O6 | -0.18 1.46 1.35 | 0.01 0.10 0.00 | 0.07 0.02 | -1.25 -1.27", "Ga1 | 0.00 3.14 -0.03 | 0.00 -0.03 -0.01 | 0.02 0.00 | 2.05 2.05", "Ga2 | 0.01 -3.14 -0.03 | -0.01 0.03 -0.01 | 0.02 0.00 | 2.05 2.05"]}, "curves_in_HSE06": {"columns": "x | Q in u½Å | the cell's energy in eV above its own minimum, of Os_Ga(+2) | of Os_Ga(+1). Brackets mark a point that the curve leaves out, as one charge's electrons are changing their state there or before it, and a dash one that wasn't obtained.", "points": ["-2.10 | -3.15 | 2.606 | –", "-1.55 | -2.32 | 1.405 | (3.724)", "-1.02 | -1.53 | 0.603 | 2.371", "-0.50 | -0.75 | 0.142 | 1.309", "0.00 | 0.00 | 0.000 | 0.588", "0.25 | 0.38 | 0.036 | 0.331", "0.50 | 0.75 | 0.142 | 0.148", "1.00 | 1.50 | 0.564 | 0.000", "1.49 | 2.23 | 1.242 | 0.141", "2.00 | 3.01 | 2.241 | 0.603", "2.52 | 3.79 | 3.545 | 1.403", "3.06 | 4.60 | (4.722) | 2.604"]}, "host_crystal": {"primitive_cell_Å": ["0.0000 3.0398 0.0000", "-1.3888 0.0000 5.6410", "6.1283 -1.5199 0.0022"], "supercell_matrix": [[-2, -2, -1], [-4, 1, 0], [1, -1, -2]], "nearest_image_Å": 12.6, "means_over_directions_in_r²SCAN": {"optical_permittivity": 3.78, "static_permittivity": 11.0, "mean_longitudinal_optical_phonon_meV": 80}, "masses_of_one_band_and_valley_in_HSE06": {"electron": {"density_of_states": 0.27, "harmonic_mean": 0.27}, "hole": {"density_of_states": 3.7, "harmonic_mean": 3.6}}}, "run_times": ["HSE06 relaxation and search for lower electronic states in our DFT code, 3 runs (170 atoms): 37 to 42 s each on one H100.", "HSE06 in our DFT code: both charges' relaxations, the points of both curves, and the searches for lower electronic states (170 atoms): 308 s on one H100.", "HSE06 relaxation of the perfect supercell, and band edges in the primitive cell, in our DFT code (170 atoms): 19 s on one H200.", "HSE06 electron–phonon couplings with the band edges in our DFT code (170 atoms): 228 s on one H100.", "DD-r²SCAN in our DFT code: both charges' relaxations, the points of both curves, and the searches for lower electronic states (170 atoms): 364 s on one H100.", "DD-r²SCAN relaxation of the perfect supercell, and band edges in the primitive cell, in our DFT code (170 atoms): 17 s on one H200.", "HISS in our DFT code: both charges' relaxations, the points of both curves, and the searches for lower electronic states (170 atoms): 373 s on one H100.", "HISS relaxation of the perfect supercell, and band edges in the primitive cell, in our DFT code (170 atoms): 51 s on one H200.", "r²SCAN in our DFT code: both charges' relaxations, the points of both curves, and the searches for lower electronic states (170 atoms): 1,365 s on 32 vCPUs (AMD EPYC 9755).", "r²SCAN relaxation of the perfect supercell, and band edges in the primitive cell, in our DFT code (170 atoms): 20 s on 32 vCPUs (AMD EPYC)."]}